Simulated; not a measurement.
{"formula": "InAs", "crystal": "InAs", "space_group": "F-43m", "property": "how much a point defect lowers the lattice thermal conductivity", "of": {"defect": "a vacancy on As's site", "site": "4c (0.25, 0.25, 0.25)", "charge": 1, "unpaired_electrons": 0, "masses_amu": {"As": 74.9}, "1e20_per_cm3_as_percent_of_the_atoms": 0.29}, "series": ["Defects on As's site in InAs, at a charge of +1, as scatterers of heat", "A vacancy on As's site in InAs, at each charge, as a scatterer of heat", "A vacancy on As's site in different crystals, at a charge of +1, as a scatterer of heat"], "method": {"programs": "VASP 6.6.1 for the forces, phono3py 4.13 for three-phonon scattering and the Boltzmann equation, FourPhonon 1.3 for four-phonon scattering, and our own scripts for the sum over the three lowest branches, isotope scattering (by Tamura's formula), relaxations, force constants and T-matrix", "steps": ["The defect was relaxed in r²SCAN from only 3 starting structures, which ended within 0.01 eV of each other, and the lowest was kept, so a lower structure may have been missed. Its charge and spin were chosen to give a closed shell, and we haven't checked that this charge is the stable one at any Fermi level.", "It was relaxed in r²SCAN in supercells of 64 and 216 sites, and from r²SCAN's structure in HSE06 and in PBEsol in 64, each at that method's own lattice constants, in a uniform background charge. Since one k-point can distort a defect in the small supercell, r²SCAN relaxed it there with 4 symmetric ones, and the force that one alone then leaves was taken out of the other two methods' relaxations. Its distances and stretching constants are given for the large supercell in r²SCAN, and for the small one in the other two.", "In each of those, force constants were calculated for the first neighbours of the vacant site, and for any far-moved or spin-bearing atoms and their neighbours, by moves of ±0.02 Å, with symmetry used for equivalent atoms. HSE06 and PBEsol take the change from the small supercell to the large one from r²SCAN. Further out, to about 12 Å, the change in the force constants comes from the defect's strain and the pure crystal's third-order constants.", "Each phonon's rate of scattering is the T-matrix's, which holds to all orders for one defect in an endless crystal (after Mingo and others, 2010). It's averaged over the defect's orientations, multiplied by the concentration, and added to the phonon's other rates. A rate that is given for a frequency is a weighted mean over the phonons within about 12% of it, each scaled to it as the fourth power (or within about 20% and as the square, for the pure crystal's). So near a sharp resonance it can be far from the rate at that very frequency. Mass and bonds interfere, so their separate parts don't add up to the whole. A resonance here is a frequency at which one scattering channel's phase shift rises through an odd multiple of π/2, where that channel scatters as strongly as it can. It may be sharp or very broad, and is counted only if the shift goes on by at least 0.1π before it falls back. The shifts are found with the crystal's spectrum smoothed over about 0.2% of its highest frequency, so a resonance that needs a sharper feature of that spectrum, such as a flat band's edge, isn't counted. In 200 tests on coarser grids of frequencies and wavevectors, 96% gave the same result within 3%. In the others the lowest resonance moved by up to 60%, or was found on only one grid.", "The pure crystal was relaxed in each method, at 0 K and with no thermal expansion. HSE06's was relaxed in r²SCAN with the hybrid's change in the forces and stress added, as found in a supercell of 64 atoms.", "Its harmonic force constants come from moving each atom by ±0.02 Å, in r²SCAN in a supercell of 216 atoms. HSE06's and PBEsol's are those, plus the method's own difference from r²SCAN in 64 atoms. Each supercell has one k-point, away from Γ, and a cutoff of 420 eV. The host's In has its d shell in the PAW core. The dipoles' long-range part has VASP's Born charges in PBEsol, and the electronic permittivity in HSE06 from our DFT code. It's multiplied by 1.01 in HSE06 and 0.86 in PBEsol, as fitted to their distant force constants.", "Its third- and fourth-order constants were fitted to the forces in small, randomly shaken supercells, in r²SCAN and in PBEsol. HSE06 has no fit of its own. It takes r²SCAN's, with the third order multiplied by 1.03, the ratio of the two methods' cubic forces in one shaken supercell.", "The conductivity is the lattice's alone, with three-phonon, four-phonon and natural isotope scattering, and is a mean over directions unless one is named. Relaxation times were summed over a mesh of 29,791 wavevectors, except in the three lowest branches, which our own script summed over 6,000 distinct ones that crowd towards Γ. There the three- and four-phonon rates are interpolated, with the three-phonon ones near Γ calculated on meshes two and four times as fine. For longer waves than were calculated, both are taken to fall as the square of the frequency. What the full solution of the Boltzmann equation adds to the relaxation times' result was taken from a mesh of 9,261 wavevectors, and the tunnelling between branches was added."], "known_error": "This method missed our pass mark against measurements at 300 K. For 11 impurities that give few free carriers, r²SCAN's added thermal resistivity is typically off by a factor of 1.6, either way, where the mark was 1.5. The worst three are off by 2.5 to 3, and the conductivity itself typically by 22%. Of 21 pairs of their samples that differ clearly, 15 are in the right order. A twelfth impurity gave no result. It's much worse for dopants that give free carriers. For five in Si, 3C-SiC and GaN, the measured added resistivity is typically four times r²SCAN's, and can be far more, probably because the carriers' own scattering is left out. So these values aren't those of a crystal with that many free carriers. The change in the force constants is cut off beyond the nearest atoms, in every method alike. Against r²SCAN's own forces for a frozen sound wave, on ten dopants, that put the bonds' part of the scattering off by about 10% in the middle of the acoustic band, and by a typical factor of 1.5 (2.7 at worst) at the lowest frequencies tested, either way. Against published calculations of 12 defects, r²SCAN's added resistivity is within 40% for nine. For three shallow dopants it's about two to four times smaller than theirs, which we haven't explained."}, "results": {"r²SCAN": {"mean_conductivity_at_300_K_without_free_carriers_W_per_m_K": {"pure": 25.3, "1e17 per cm³": 25.1, "1e18 per cm³": 23.5, "1e19 per cm³": 17.4, "1e20 per cm³": 9.05, "1e21 per cm³": 3.85}, "defects_per_cm3_that_lower_it_by": {"a tenth": 1.6e+18, "half": 3.5e+19}, "with_1e20_defects_per_cm3": {"fall_at_300_K_percent": 64, "added_thermal_resistivity_at_300_K_m_K_per_kW": 71, "other_conductivities_W_per_m_K": {"at 200 K": {"pure": 42.9, "with_defects": 12.3}, "at 400 K": {"pure": 17.5, "with_defects": 7.25}, "at 600 K": {"pure": 10.3, "with_defects": 5.22}, "with boundaries that limit free paths to 20 nm, at 300 K": {"pure": 3.37, "with_defects": 2.19}, "with boundaries that limit free paths to 100 nm, at 300 K": {"pure": 7.73, "with_defects": 3.43}, "with boundaries that limit free paths to 1000 nm, at 300 K": {"pure": 16.4, "with_defects": 5.11}}, "below_which_half_of_the_heat_is_carried_by_relaxation_times_at_300_K": {"frequency_THz": {"pure": 1.1}, "free_path_nm": {"pure": 420}}, "mean_scattering_rates_of_phonons_at_300_K_per_ns": {"0.5 THz": {"by_the_defects": 0.76, "in_the_pure_crystal": 2.8}, "1 THz": {"by_the_defects": 76, "in_the_pure_crystal": 5.0}, "1.5 THz": {"by_the_defects": 60, "in_the_pure_crystal": 29}, "2 THz": {"by_the_defects": 74, "in_the_pure_crystal": 100}}}, "lowest_resonance": {"frequency_THz": 1.1}, "the_neighbours_of_the_empty_site": [{"to": "2 In", "distance_Å": 2.16}, {"to": "2 In", "distance_Å": 3.09}], "As's_neighbours_in_the_pure_crystal": [{"to": "4 In", "distance_Å": 2.65, "stretching_constant_eV_per_Å2": 5.2}]}, "HSE06": {"mean_conductivity_at_300_K_without_free_carriers_W_per_m_K": {"pure": 28.4, "1e17 per cm³": 28.2, "1e18 per cm³": 26.5, "1e19 per cm³": 19.6, "1e20 per cm³": 10.2, "1e21 per cm³": 4.38}, "defects_per_cm3_that_lower_it_by": {"a tenth": 1.6e+18, "half": 3.5e+19}, "with_1e20_defects_per_cm3": {"fall_at_300_K_percent": 64, "added_thermal_resistivity_at_300_K_m_K_per_kW": 63, "other_conductivities_W_per_m_K": {"at 200 K": {"pure": 47.7, "with_defects": 13.8}, "at 400 K": {"pure": 19.9, "with_defects": 8.17}, "at 600 K": {"pure": 11.9, "with_defects": 5.91}, "with boundaries that limit free paths to 20 nm, at 300 K": {"pure": 3.5, "with_defects": 2.26}, "with boundaries that limit free paths to 100 nm, at 300 K": {"pure": 8.21, "with_defects": 3.61}, "with boundaries that limit free paths to 1000 nm, at 300 K": {"pure": 18.0, "with_defects": 5.59}}, "below_which_half_of_the_heat_is_carried_by_relaxation_times_at_300_K": {"frequency_THz": {"pure": 1.1}, "free_path_nm": {"pure": 470}}, "mean_scattering_rates_of_phonons_at_300_K_per_ns": {"0.5 THz": {"by_the_defects": 0.56, "in_the_pure_crystal": 2.5}, "1 THz": {"by_the_defects": 38, "in_the_pure_crystal": 4.1}, "1.5 THz": {"by_the_defects": 65, "in_the_pure_crystal": 23}, "2 THz": {"by_the_defects": 77, "in_the_pure_crystal": 88}}}, "lowest_resonance": {"frequency_THz": 1.1}, "the_neighbours_of_the_empty_site": [{"to": "2 In", "distance_Å": 2.19}, {"to": "2 In", "distance_Å": 3.14}], "As's_neighbours_in_the_pure_crystal": [{"to": "4 In", "distance_Å": 2.65, "stretching_constant_eV_per_Å2": 5.3}]}, "PBEsol": {"mean_conductivity_at_300_K_without_free_carriers_W_per_m_K": {"pure": 21.6, "1e17 per cm³": 21.3, "1e18 per cm³": 19.9, "1e19 per cm³": 14.9, "1e20 per cm³": 7.74, "1e21 per cm³": 3.21}, "defects_per_cm3_that_lower_it_by": {"a tenth": 1.5e+18, "half": 3.6e+19}, "with_1e20_defects_per_cm3": {"fall_at_300_K_percent": 64, "added_thermal_resistivity_at_300_K_m_K_per_kW": 83, "other_conductivities_W_per_m_K": {"at 200 K": {"pure": 37.1, "with_defects": 10.5}, "at 400 K": {"pure": 14.6, "with_defects": 6.15}, "at 600 K": {"pure": 8.51, "with_defects": 4.39}, "with boundaries that limit free paths to 20 nm, at 300 K": {"pure": 3.21, "with_defects": 2.08}, "with boundaries that limit free paths to 100 nm, at 300 K": {"pure": 7.06, "with_defects": 3.15}, "with boundaries that limit free paths to 1000 nm, at 300 K": {"pure": 14.2, "with_defects": 4.48}}, "below_which_half_of_the_heat_is_carried_by_relaxation_times_at_300_K": {"frequency_THz": {"pure": 1.0}, "free_path_nm": {"pure": 360}}, "mean_scattering_rates_of_phonons_at_300_K_per_ns": {"0.5 THz": {"by_the_defects": 1.2, "in_the_pure_crystal": 3.2}, "1 THz": {"by_the_defects": 140, "in_the_pure_crystal": 7.5}, "1.5 THz": {"by_the_defects": 69, "in_the_pure_crystal": 40}, "2 THz": {"by_the_defects": 66, "in_the_pure_crystal": 110}}}, "lowest_resonance": {"frequency_THz": 0.94}, "the_neighbours_of_the_empty_site": [{"to": "2 In", "distance_Å": 2.15}, {"to": "2 In", "distance_Å": 3.11}], "As's_neighbours_in_the_pure_crystal": [{"to": "4 In", "distance_Å": 2.65, "stretching_constant_eV_per_Å2": 5.2}]}}, "agreement": "At 300 K, 1e20 of these defects per cm³ lower the mean conductivity by 64% in r²SCAN, 64% in HSE06 and 64% in PBEsol. So the methods roughly agree on the added resistivity, whose largest value is 1.31 times the smallest. The lowest resonance is at 1.1 THz in r²SCAN, 1.1 THz in HSE06 and 0.94 THz in PBEsol.", "structure": {"host": {"cell_in_Å": {"r²SCAN": {"a": 6.131}, "HSE06": {"a": 6.109}, "PBEsol": {"a": 6.123}}, "sites_in_r²SCAN": [["In", "4a", 0.0, 0.0, 0.0], ["As", "4c", 0.25, 0.25, 0.25]], "starting_structure": "a measured one from the Crystallography Open Database"}, "nearby_atoms_in_r²SCAN_in_Å_from_the_empty_site_with_x_along_a_and_y_in_the_plane_of_a_and_b": [["In", 1.14, 1.14, -1.44], ["In", -1.14, -1.14, -1.45], ["In", 1.79, -1.79, 1.77], ["In", -1.79, 1.79, 1.77], ["As", 2.87, 2.87, -0.08], ["As", -2.87, -2.87, -0.09], ["As", 0.0, 3.0, -3.03], ["As", 3.0, 0.0, -3.03], ["As", -3.0, 0.01, -3.03], ["As", 0.0, -3.0, -3.03], ["As", 3.09, 0.04, 3.09], ["As", -0.04, -3.09, 3.09], ["As", 0.04, 3.09, 3.09], ["As", -3.09, -0.04, 3.09], ["As", 3.1, -3.1, -0.05], ["As", -3.1, 3.1, -0.05]]}, "notes": {"on all the methods": ["These values are for this defect alone, spread at random, with no clusters or precipitates. The higher concentrations may be far more than the crystal can dissolve.", "A charged defect comes with free carriers or with other defects that balance its charge, and their own scattering is left out, as is any heat that carriers conduct. For a shallow dopant, the free carriers can scatter more than the dopant does.", "The charge's pull on the ions is included only within the supercell. In 16 tests in r²SCAN, carrying it on to 11 Å by Coulomb's law typically raised the added resistivity by about 10% (from −4 to +21%), so it's probably a little low here, unless other charges screen that pull. The rates at the lowest frequencies typically rose by half, and at most nearly threefold, while some others fell. In 56 more tests it moved the lowest resonance by over 10% in about a tenth, and at most by a factor of two.", "Spin–orbit coupling is left out.", "In r²SCAN, the added resistivity at 1e20 per cm³ changes by 2.4% without the finest mesh of wavevectors, by relaxation times.", "The pure crystal's band gap closes, or nearly so, at Γ in r²SCAN and PBEsol. The supercells' k-points avoid Γ, and have a gap.", "The pure crystal's own force constants and scattering rates were calculated once beforehand, in 125 core-hours, which the runs below leave out.", "VASP prints its BRMIX warning once in a charged cell's first, rough run, since that starts from neutral atoms' density. That one is harmless."]}, "run_times": ["r²SCAN relaxation in VASP, 10 runs (63 to 215 atoms): 118 to 1,830 s each on 32 vCPUs (AMD EPYC, Intel Xeon).", "r²SCAN relaxation in VASP (63 atoms): 111 s on 16 vCPUs (Intel Xeon).", "r²SCAN force constants in VASP (63 atoms): 1,879 s on 16 vCPUs (Intel Xeon).", "the change in the force constants, and the supercell's stability, 4 runs: 1 to 2 s each on 4 vCPUs (AMD EPYC).", "r²SCAN force constants in VASP, 6 runs (215 atoms): 1,285 to 2,430 s each on 32 vCPUs (AMD EPYC, Intel Xeon).", "the T-matrix, and the Boltzmann equation in phono3py, 3 runs: 273 to 336 s each on 16 vCPUs (AMD EPYC, Intel Xeon).", "the scattering's phase shifts, for any resonances, 3 runs: 83 to 118 s each on 16 vCPUs (AMD EPYC, Intel Xeon).", "HSE06 relaxation in VASP (63 atoms): 609 s on 16 vCPUs (AMD EPYC).", "HSE06 force constants in VASP, 2 runs (63 atoms): 1,707 to 2,656 s each on 16 vCPUs (AMD EPYC, Intel Xeon).", "PBEsol relaxation in VASP (63 atoms): 110 s on 16 vCPUs (AMD EPYC).", "PBEsol force constants in VASP (63 atoms): 682 s on 16 vCPUs (AMD EPYC)."]}